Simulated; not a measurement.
{"material": "amorphous Hf₅₀Ti₅₀ oxide", "family": "amorphous high-κ oxides", "design": {"base": "Hf", "second": "Ti", "second_percent": 50, "third": null, "third_percent": 0, "fourth": null, "fourth_percent": 0, "nitrogen": 0}, "nominal_atomic_percent": {"Hf": 16.67, "O": 66.67, "Ti": 16.67}, "method": "One cell of this glass, which learned potentials quenched from the melt and DFT then relaxed. One cell's values scatter about the glass's. Springs kept the hot anions from pairing. So fast a quench leaves more disorder than a real glass has, and the composition may really crystallise or unmix. VASP then calculated the cells in r²SCAN+rVV10 at one k-point, without spin. A cell counts as relaxed if no force is over 0.15 eV/Å. A learned potential proposes how the ions follow a strain or a field, and directions in which it slides are pinned. That can leave one cell's modulus a fifth too high. The moduli are Voigt's averages, an upper bound. Neighbours are counted within 1.32 times the cation's usual distance to its three nearest anions, and their means are over the cations. The mean bond length averages each kind of bond's median. The formation energy is from the elements' crystals and molecules, whose runs had their own cutoff and k-meshes, with no correction. The electrons' responses are plain r²SCAN's. The spectrum is of independent electrons on a finer mesh, with the empty bands raised by HSE06's shift. Tauc's line is fitted where α is 30,000 to 200,000 per cm, and no gap is given where it ends well below the cells' lowest transitions. The index is at 633 nm, from ε∞ in a finite field, with that spectrum's dispersion.", "check_against_measurements": {"summary": "Against measurements on dense films and bulk glasses of oxides and oxynitrides, this method's mean error, and its root-mean-square error in a change, were: density 1% low and 5% (45 cases); Young's modulus 18% low and 21% (29 cases); index 1% high and 3% (34 cases); dielectric constant κ 3% low and 37% (76 cases); Tauc gap 13% low and 23% (31 cases, and 1 with no value). Over amorphous materials of all sorts, they were 1% high and 2% for 50 bond lengths, and 1% high and 13% for 53 coordination numbers. No formation energy or thermal conductivity was compared.", "properties": {"density": {"bar": "met", "least_change_taken_as_resolved": "12%"}, "Young's modulus": {"bar": "missed, with an error in a change of 21% (23% among films), against a bar of 11% and 64% for predicting no change", "least_change_taken_as_resolved": "26%"}, "refractive index": {"bar": "missed, with an error in a change of 4.1% among films, against a bar of 3.5% and 19% for predicting no change", "least_change_taken_as_resolved": "7%"}, "dielectric constant κ": {"bar": "missed, with an error in a change of 37% (45% among films), against a bar of 15% and 90% for predicting no change", "least_change_taken_as_resolved": "57%"}, "Tauc gap": {"bar": "missed, with an error in a change of 23%, against a bar of 9% and 39% for predicting no change", "least_change_taken_as_resolved": "26%"}, "mean bond length": {"bar": "missed, with an error in a change of 2.7% among films, against a bar of 2% and 22% for predicting no change", "least_change_taken_as_resolved": "4%"}, "mean coordination number": {"bar": "missed, with an error in a change of 13% (15% among films), against a bar of 10% and 69% for predicting no change", "least_change_taken_as_resolved": "17%"}}}, "atoms_in_the_cell": {"Hf": 17, "O": 68, "Ti": 17}, "density_g_per_cm3": 6.868, "youngs_modulus_gpa": 119.637, "mean_coordination": 6.235, "mean_bond_length_angstrom": 2.039, "formation_energy_ev_per_atom": -3.501, "bulk_modulus_gpa": 127.868, "shear_modulus_gpa": 44.506, "failures": [], "structure_from_the_learned_potential": {"cubic_cell_side_angstrom": 10.606, "positions_angstrom": {"Hf": [[10.1, 1.03, 7.661], [9.823, 6.757, 10.593], [4.666, 3.422, 9.929], [3.967, 1.089, 1.536], [7.487, 2.799, 6.917], [7.755, 9.562, 5.771], [3.904, 5.906, 2.106], [2.246, 8.76, 0.689], [4.93, 8.238, 9.083], [5.105, 0.71, 7.952], [1.499, 4.331, 0.503], [8.069, 6.249, 5.445], [5.008, 7.445, 5.705], [8.992, 1.747, 3.843], [9.78, 4.854, 7.94], [0.712, 9.218, 4.248], [5.837, 1.161, 4.486]], "O": [[2.2, 1.7, 2.629], [1.085, 9.66, 2.244], [9.367, 0.514, 9.679], [6.097, 5.802, 5.087], [3.118, 8.961, 9.459], [2.48, 3.455, 5.272], [0.365, 5.063, 9.631], [3.425, 6.256, 6.052], [7.731, 0.167, 4.148], [4.377, 2.064, 3.389], [0.384, 2.683, 0.933], [8.666, 9.969, 7.626], [5.96, 5.403, 2.031], [3.324, 3.052, 8.313], [1.701, 7.482, 4.499], [7.402, 4.895, 7.234], [6.021, 2.5, 8.364], [4.283, 1.483, 6.047], [6.188, 9.803, 8.774], [8.589, 5.732, 9.33], [6.967, 7.807, 6.509], [6.592, 8.285, 1.961], [6.039, 5.003, 9.967], [1.357, 7.743, 7.253], [1.895, 0.286, 0.397], [5.462, 2.53, 0.96], [10.539, 3.028, 3.81], [9.276, 4.113, 6.02], [0.88, 7.746, 10.437], [9.82, 9.128, 5.644], [5.52, 9.537, 4.738], [9.58, 6.673, 6.846], [0.661, 5.355, 4.608], [6.621, 0.691, 6.491], [9.246, 1.228, 1.763], [2.112, 9.855, 5.584], [8.962, 1.593, 5.996], [4.347, 1.023, 9.917], [4.534, 7.454, 3.599], [0.723, 2.013, 9.103], [4.647, 7.33, 0.554], [1.012, 4.801, 7.022], [7.199, 2.511, 3.057], [8.282, 6.505, 1.422], [6.849, 7.569, 9.765], [0.134, 5.591, 1.497], [9.339, 8.183, 9.083], [10.23, 7.696, 3.076], [2.313, 7.151, 2.017], [9.088, 2.86, 8.385], [6.423, 3.079, 5.242], [10.589, 0.491, 3.811], [3.766, 9.676, 1.927], [4.268, 8.952, 7.139], [5.18, 6.629, 7.932], [0.911, 2.002, 6.474], [4.37, 4.558, 3.614], [7.16, 0.133, 0.289], [2.901, 0.604, 7.878], [8.072, 5.042, 3.819], [5.763, 0.346, 2.473], [2.886, 2.666, 0.283], [0.662, 9.996, 7.938], [7.957, 7.945, 4.245], [3.49, 4.969, 0.248], [2.196, 4.632, 2.493], [7.993, 2.874, 0.228], [8.951, 8.871, 0.806]], "Ti": [[9.592, 2.194, 10.418], [0.898, 6.331, 3.041], [2.348, 1.358, 9.589], [10.124, 8.474, 7.504], [3.021, 3.302, 3.586], [0.651, 0.883, 2.061], [7.123, 1.659, 1.3], [6.415, 6.712, 0.83], [0.368, 3.63, 5.419], [8.478, 8.044, 2.376], [1.686, 6.306, 6.047], [2.791, 2.289, 6.745], [5.217, 9.06, 2.929], [6.42, 4.422, 3.751], [8.096, 9.687, 9.748], [6.784, 5.929, 8.64], [2.394, 9.387, 7.262]]}}, "structure_relaxed_by_dft": {"cubic_cell_side_angstrom": 10.607, "positions_angstrom": {"Hf": [[10.103, 1.031, 7.659], [9.82, 6.75, 10.601], [4.67, 3.414, 9.924], [3.961, 1.092, 1.532], [7.477, 2.804, 6.916], [7.747, 9.572, 5.778], [3.907, 5.908, 2.111], [2.236, 8.766, 0.7], [4.929, 8.237, 9.095], [5.111, 0.705, 7.953], [1.501, 4.323, 0.51], [8.072, 6.25, 5.446], [5.018, 7.461, 5.701], [8.979, 1.757, 3.854], [9.782, 4.852, 7.944], [0.7, 9.224, 4.25], [5.831, 1.16, 4.487]], "O": [[2.182, 1.712, 2.603], [1.092, 9.656, 2.26], [9.384, 0.52, 9.68], [6.1, 5.8, 5.08], [3.125, 8.982, 9.471], [2.479, 3.455, 5.271], [0.357, 5.059, 9.639], [3.427, 6.272, 6.04], [7.734, 0.175, 4.156], [4.351, 2.033, 3.4], [0.364, 2.695, 0.923], [8.667, 9.978, 7.642], [5.971, 5.403, 2.04], [3.343, 3.057, 8.302], [1.678, 7.482, 4.503], [7.412, 4.904, 7.228], [6.022, 2.503, 8.369], [4.304, 1.494, 6.054], [6.198, 9.798, 8.778], [8.588, 5.739, 9.325], [6.97, 7.806, 6.506], [6.588, 8.286, 1.956], [6.042, 4.997, 9.979], [1.369, 7.751, 7.258], [1.885, 0.285, 0.412], [5.449, 2.526, 0.965], [10.548, 3.018, 3.814], [9.274, 4.103, 6.028], [0.874, 7.747, 10.44], [9.818, 9.148, 5.66], [5.529, 9.526, 4.742], [9.596, 6.676, 6.838], [0.669, 5.342, 4.612], [6.626, 0.693, 6.494], [9.24, 1.228, 1.778], [2.123, 9.858, 5.572], [8.965, 1.593, 5.998], [4.348, 1.022, 9.912], [4.542, 7.447, 3.6], [0.74, 2.002, 9.102], [4.653, 7.323, 0.563], [1.011, 4.803, 7.025], [7.188, 2.508, 3.056], [8.285, 6.519, 1.428], [6.844, 7.559, 9.769], [0.135, 5.601, 1.496], [9.33, 8.185, 9.083], [10.222, 7.702, 3.074], [2.312, 7.148, 2.019], [9.096, 2.854, 8.384], [6.434, 3.074, 5.238], [10.568, 0.484, 3.804], [3.776, 9.676, 1.904], [4.278, 8.955, 7.146], [5.188, 6.63, 7.934], [0.919, 2.003, 6.48], [4.371, 4.529, 3.598], [7.17, 0.146, 0.282], [2.916, 0.604, 7.871], [8.089, 5.044, 3.82], [5.769, 0.345, 2.476], [2.883, 2.652, 0.265], [0.667, 9.997, 7.937], [7.963, 7.953, 4.25], [3.491, 4.96, 0.257], [2.191, 4.636, 2.491], [7.984, 2.881, 0.228], [8.947, 8.888, 0.803]], "Ti": [[9.584, 2.211, 10.401], [0.892, 6.328, 3.043], [2.349, 1.326, 9.589], [10.129, 8.473, 7.506], [3.006, 3.294, 3.578], [0.627, 0.881, 2.056], [7.116, 1.658, 1.299], [6.42, 6.696, 0.823], [0.368, 3.626, 5.424], [8.476, 8.066, 2.376], [1.687, 6.313, 6.05], [2.806, 2.294, 6.744], [5.221, 9.064, 2.918], [6.423, 4.437, 3.75], [8.099, 9.687, 9.73], [6.781, 5.919, 8.641], [2.399, 9.398, 7.258]]}}, "run_times": ["melt and quench on the learned potential PET-MAD-S 1.6, 6 runs (102 atoms): 5,687 to 14,822 s each on 4 vCPUs (Intel Xeon).", "r²SCAN+rVV10 relaxation in VASP, 6 runs (102 atoms): 399 to 1,999 s each on 16 vCPUs (AMD EPYC, Intel Xeon).", "r²SCAN response to a field in VASP, 4 runs (102 atoms): 1,159 to 2,016 s each on 16 vCPUs (AMD EPYC, Intel Xeon).", "r²SCAN+rVV10 force constants in VASP, 4 runs (102 atoms): 757 to 1,000 s each on 16 vCPUs (AMD EPYC, Intel Xeon).", "r²SCAN+rVV10 elastic constants in VASP, 6 runs (102 atoms): 985 to 2,666 s each on 16 vCPUs (AMD EPYC, Intel Xeon).", "HSE06 levels in VASP, 4 runs (102 atoms): 201 to 255 s each on 16 vCPUs (AMD EPYC, Intel Xeon).", "r²SCAN optical spectrum in VASP, 4 runs (102 atoms): 689 to 934 s each on 16 vCPUs (AMD EPYC, Intel Xeon)."]}